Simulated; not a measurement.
{"formula": "CaLa2Zn2", "space_group": "P4/mbm", "property": "magnetic moments under pressure", "method": {"name": "r²SCAN, from cells of slightly less and more volume with the shape and atoms relaxed, at 0 K", "program": "dft", "known_error": "In our tests of r²SCAN on three strongly magnetic metals, the net moment's fall with pressure was within 12% of the measured one in two of them, but three times too small in YFe₂, and in 29 crystals whose d ln m/d ln V was 1 or more, another meta-GGA found no magnetic order in half, and typically differed by a factor of two in the rest."}, "caution": "The crystal's structure or ground state is in some doubt; see the notes after the results.", "structure": {"cell": {"a": 8.729, "c": 3.855}, "sites": [["Ca", "2a", 0, 0, 0], ["La", "4h", 0.1629, 0.6629, 0.5], ["Zn", "4g", 0.3707, 0.8707, 0]], "relaxed_in": "r²SCAN", "starting_structure": "a calculated one from the Alexandria database"}, "values": {"log_moment_slope_with_log_volume": 0.1, "hydrostatic_bulk_modulus_GPa": 36.6}, "ground_state": {"method": "r²SCAN", "program": "dft", "energy_above_hull_meV_per_atom": 46, "magnetic_order": "ferromagnetic", "kind_of_order_is_decided_in_this_method": false}, "notes_on_the_results": {"notes": ["With 2% less and more volume (steps of 0.02 in ln V), and the shape and atoms relaxed, in the same magnetic order, the pressure changes by +0.76 and −0.70 GPa, which is a bulk modulus of 36.6 GPa. Each 1% of volume changes a by 0.26% and c by 0.49%.", "The integral of the spin density's size, which is 0.26 μB per atom, changes by −0.46% when squeezed and by −0.07% when stretched, so d ln m/d ln V is 0.10. The net moment changes by −0.001 and −0.005 μB per formula unit.", "The remaining notes are on the crystal's structure and ground state.", "The magnetic order is undecided, since the lowest states are too close to rank with confidence. DFT often gives a metal weak moments that the real one lacks, so this one's may not be real."]}, "run_times": {"this_property": ["r²SCAN relaxation in a fixed cell, 7 runs (10 atoms, 288 k-points, spin-polarised): from 38 s (1 step) to 2.4 min (4 steps) on 16 vCPUs (Intel Xeon), summing to 8.1 min."]}}